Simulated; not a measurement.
{"film": "amorphous Al₂O₃", "guest": "Rh", "charge": "0", "method": "Plane-wave PAW DFT in our DFT code, at Γ, in fixed periodic cells with one added atom of the guest. Many starts were proposed by a learned potential, and r²SCAN found every structure here, with a cutoff of 330 eV, coarse grids and a held total spin. Energies are single points at those structures, with a free spin and the program's search for lower electronic states, in r²SCAN, r²SCAN+rVV10 and PBEsol at 570 eV, and in HSE06 and DD-PBE0 at 510 eV. (The cutoffs are smooth, and the program's warnings quote their upper ends, 10% higher.) Another method may prefer another site, spin or path than r²SCAN's. DD-PBE0 is PBE0 with 1/ε∞ of exact exchange, here 0.36. A full shell with a wide gap was tested for a magnetic state only in r²SCAN. There is no spin–orbit coupling, and no thermal or zero-point term. A cell's highest filled and lowest empty Kohn–Sham levels are given where they lie at the guest, shifted for its images, which can put them outside the gap.", "cells": "The film is modelled by 6 periodic cells, with no surface, which were chosen from 8 for a low energy and a wide gap. First the learned potential PET-MAD-S 1.6 quenched them from the melt at a median rate of about 60 K/ps, with springs to keep hot anions from pairing. r²SCAN, in an earlier build of our DFT code, then aged each by keeping whichever of over 100 local disturbances lowered it, and r²SCAN+rVV10 relaxed it to zero stress. This record uses 4 of them.", "check_against_measurements": "This film and charge haven't been checked. In the method's main check, which it missed, singly charged ions' barriers in SiO₂ and As₂Se₃ were about a quarter too low. Six looser comparisons were from 56% too low to 31% too high, and four disputed or doubtful measurements were missed by factors of 2 to 9.", "known_errors": "Cells' barriers scatter by a median 21% of their mean. A missed chain leaves a barrier too high, and a missed site too low. Searched twice as hard from another seed, 11 barriers under 2.8 eV moved by a mean of 7% (37% at worst). Higher ones are usually too high: 11 moved by a mean of 12% (39% at worst), mostly downwards. The RPA, at r²SCAN's structures, differed from 113 full shells' barriers by a mean of 4%, and VASP's r²SCAN from 14 barriers by 1%. In cells four times as large, 9 barriers at charge +1 moved by a mean of 1.4%, and 3 other saddles weren't found again. Real films have rarer and deeper traps, and other defects, than a few small cells do.", "film_alone": {"atoms_in_a_cell": {"Al": 44, "O": 66}, "density_g_per_cm3": 3.18, "r²SCAN_permittivity_at_Γ_as_a_median_of_three_cells": {"static": 7.99, "optical": 2.79}, "gap_at_Γ_eV": {"r²SCAN": 4.46, "r²SCAN+rVV10": 4.38, "PBEsol": 3.7, "HSE06": 5.53, "DD-PBE0": 7.41}}, "definitions": "A cell's barrier is the highest top on the lowest chain of hops found that takes the guest from its lowest site to a site at least 10 Å away, and counts from the lowest site. The search, in r²SCAN, pulled the guest from the low sites in many directions, ran elastic bands between some of them, converged the saddles that mattered, and relaxed to both sides of each. The other methods were run only at the first site and r²SCAN's one or two highest tops, so they can miss their own highest. It's that atom's own barrier, with no field and no other defect. The charge is the whole cell's, and the barrier has no correction for its images. The film's strain energy is that of its atoms as they stand, with the guest taken away, over the untouched film. Its lasting change compares the last site with the first, each emptied and relaxed. Two of the film's atoms count as bonded up to 0.33 Å over their covalent radii's sum, unless both are Si, Ge, B or P and they share two or more N, O or C neighbours. A bond is listed as broken or made only if their distance also changes by over 0.5 Å, and a metal's contacts with metals, Si or Ge aren't listed.", "this_charge's_mean_energy_over_the_stablest_at_mid-gap_eV": {"HSE06": 0.86}, "mean_barrier_eV": {"r²SCAN": 2.5, "r²SCAN+rVV10": 2.52, "PBEsol": 2.25, "HSE06": 2.37, "DD-PBE0": 2.34}, "methods_spread_percent_of_r²SCAN's": 11, "methods_agree_on_the_cells'_order": true, "rates": {"about": "log₁₀ of the rate a second of such a move, from each method's mean barrier, with an assumed prefactor of 10¹³ a second, no field, and the film and the charge unchanged. An error of 0.2 eV is 1.5 powers of ten at 400 °C.", "100 °C": {"r²SCAN": -20.8, "r²SCAN+rVV10": -21.0, "PBEsol": -17.4, "HSE06": -19.0, "DD-PBE0": -18.6, "r²SCAN's_slowest_and_fastest_cells": [-22.0, -18.6]}, "400 °C": {"r²SCAN": -5.7, "r²SCAN+rVV10": -5.9, "PBEsol": -3.8, "HSE06": -4.7, "DD-PBE0": -4.5, "r²SCAN's_slowest_and_fastest_cells": [-6.4, -4.5]}}, "by_cell": {"cell 1": {"search": "217 pulls and 14 bands met 62 sites and 14 converged saddles, in 6,488 force calls, of which the last 4,191 gained little or nothing.", "barrier_eV": {"r²SCAN": 2.52, "r²SCAN+rVV10": 2.54, "PBEsol": 2.24, "HSE06": 2.4, "DD-PBE0": 2.4}, "r²SCAN": {"lowest_site": {"film's_bonds_changed": {"broken": {"Al–O": 1}, "made": {"Al–O": 1}}, "neighbours_Å": "O 2.14, O 2.33, O 2.39, Al 2.47", "guest's_Bader_charge_e": -0.08, "cell's_moment_μB": 1.0, "guest's_Hirshfeld_moment_μB": 0.88, "highest_filled_level": {"over_the_film's_valence_edge_eV": 2.79, "share_on_the_guest": 0.85}, "film's_strain_energy_eV": 0.77}, "highest_top": {"distance_from_the_lowest_site_Å": 9.4, "film's_bonds_changed_since_then": {"broken": {"Al–O": 1}, "made": {"Al–O": 2}}, "neighbours_Å": "O 2.21, Al 2.25, O 2.29, O 2.44, O 2.44, Al 2.55, Al 2.55", "guest's_Bader_charge_e": -0.24, "cell's_moment_μB": 1.0, "guest's_Hirshfeld_moment_μB": 0.85, "highest_filled_level": {"over_the_film's_valence_edge_eV": 2.91, "share_on_the_guest": 0.75}, "lowest_empty_level": {"over_the_film's_valence_edge_eV": 4.5, "share_on_the_guest": 0.53}, "film's_strain_energy_eV": 2.55}, "hops": [{"top_eV": 0.59, "neighbours_at_the_top_Å": "O 2.18, O 2.40, Al 2.52, O 2.60", "next_site_eV": 0.1, "neighbours_there_Å": "O 2.12, O 2.13, Al 2.36", "guest_moves_Å": 2.9, "film's_largest_move_Å": 0.7, "lesser_sites_passed": 2}, {"top_eV": 1.84, "next_site_eV": 1.13, "neighbours_there_Å": "O 2.13, O 2.15, O 2.19, O 2.29, Al 2.44", "guest_moves_Å": 3.1, "film's_largest_move_Å": 0.4}, {"top_eV": 1.56, "top_is": "the highest point of a pull or a band, as no saddle converged", "neighbours_at_the_top_Å": "O 2.18, O 2.18, O 2.20, O 2.27, Al 2.49, Al 2.50, O 2.51", "next_site_eV": 0.26, "neighbours_there_Å": "O 2.28, O 2.30, O 2.37, O 2.40, Al 2.58, Al 2.67", "guest_moves_Å": 2.3, "film's_largest_move_Å": 0.4, "lesser_sites_passed": 1}, {"top_eV": 1.18, "neighbours_at_the_top_Å": "O 2.15, O 2.25, O 2.27, Al 2.37", "next_site_eV": 0.79, "neighbours_there_Å": "O 2.17, O 2.19, Al 2.36, Al 2.42, O 2.56, O 2.57, O 2.66", "guest_moves_Å": 2.2, "film's_largest_move_Å": 0.4, "lesser_sites_passed": 1}, {"top_eV": 1.2, "next_site_eV": 0.87, "guest_moves_Å": 1.9, "film's_largest_move_Å": 0.3}, {"top_eV": 2.52, "neighbours_at_the_top_Å": "O 2.21, Al 2.25, O 2.29, O 2.44, O 2.44, Al 2.55, Al 2.55", "next_site_eV": 1.77, "neighbours_there_Å": "O 2.03, O 2.17, Al 2.31, O 2.32", "guest_moves_Å": 3.0, "film's_largest_move_Å": 1.4, "lesser_sites_passed": 2}], "film's_bonds_changed_at_the_end": {"broken": {"Al–O": 1}, "made": {"Al–O": 2}}, "lasting_change_in_the_film_eV": 0.0}}, "cell 2": {"search": "3 paths that a learned potential proposed, 487 pulls and 23 bands met 141 sites and 38 converged saddles, in 13,294 force calls, of which the last 4,163 gained little or nothing.", "barrier_eV": {"r²SCAN": 2.59, "r²SCAN+rVV10": 2.6, "PBEsol": 2.39, "HSE06": 2.5, "DD-PBE0": 2.47}, "r²SCAN": {"lowest_site": {"film's_bonds_changed": "none", "neighbours_Å": "O 2.12, O 2.20, Al 2.41, O 2.57, Al 2.66", "guest's_Bader_charge_e": -0.11, "cell's_moment_μB": 1.0, "guest's_Hirshfeld_moment_μB": 0.87, "highest_filled_level": {"over_the_film's_valence_edge_eV": 2.16, "share_on_the_guest": 0.82}, "lowest_empty_level": {"over_the_film's_valence_edge_eV": 3.68, "share_on_the_guest": 0.7}, "film's_strain_energy_eV": 0.66}, "highest_top": {"distance_from_the_lowest_site_Å": 4.7, "film's_bonds_changed_since_then": {"broken": {"Al–O": 3}, "made": {"Al–O": 2}}, "neighbours_Å": "O 2.06, O 2.09, O 2.25, Al 2.44, Al 2.46", "guest's_Bader_charge_e": -0.19, "cell's_moment_μB": 1.0, "guest's_Hirshfeld_moment_μB": 0.74, "highest_filled_level": {"over_the_film's_valence_edge_eV": 1.88, "share_on_the_guest": 0.79}, "lowest_empty_level": {"over_the_film's_valence_edge_eV": 3.4, "share_on_the_guest": 0.62}, "film's_strain_energy_eV": 3.01}, "hops": [{"top_eV": 2.01, "neighbours_at_the_top_Å": "O 2.19, O 2.32, Al 2.53, O 2.55, Al 2.57", "next_site_eV": 1.12, "guest_moves_Å": 3.0, "film's_largest_move_Å": 0.3, "lesser_sites_passed": 1}, {"top_eV": 2.19, "top_is": "the highest point of a pull or a band, as no saddle converged", "neighbours_at_the_top_Å": "O 1.99, O 2.09, Al 2.30, O 2.46, Al 2.46, O 2.52, Al 2.79", "next_site_eV": 1.52, "neighbours_there_Å": "O 2.10, O 2.31, O 2.31, Al 2.32, O 2.46, O 2.48, Al 2.59", "guest_moves_Å": 1.1, "film's_largest_move_Å": 1.0, "lesser_sites_passed": 1}, {"top_eV": 2.17, "next_site_eV": 1.12, "neighbours_there_Å": "O 2.10, O 2.17, O 2.42, Al 2.46, Al 2.46, O 2.64", "guest_moves_Å": 1.2, "film's_largest_move_Å": 1.1, "lesser_sites_passed": 3}, {"top_eV": 2.07, "next_site_eV": 0.21, "neighbours_there_Å": "O 2.16, O 2.32, Al 2.40, O 2.54, Al 2.61", "guest_moves_Å": 2.9, "film's_largest_move_Å": 0.3}, {"top_eV": 2.45, "neighbours_at_the_top_Å": "O 2.05, O 2.13, Al 2.33, Al 2.43, O 2.44", "next_site_eV": 1.68, "neighbours_there_Å": "O 2.08, O 2.13, O 2.37, Al 2.41, O 2.46, Al 2.54", "guest_moves_Å": 4.6, "film's_largest_move_Å": 1.3, "lesser_sites_passed": 3}, {"top_eV": 2.59, "neighbours_at_the_top_Å": "O 2.06, O 2.09, O 2.25, Al 2.44, Al 2.46", "next_site_eV": 1.14, "neighbours_there_Å": "O 2.22, O 2.30, O 2.37, Al 2.44, O 2.59, Al 2.59", "guest_moves_Å": 6.9, "film's_largest_move_Å": 1.2, "lesser_sites_passed": 13}], "film's_bonds_changed_at_the_end": "none", "lasting_change_in_the_film_eV": 0.0}}, "cell 3": {"search": "200 pulls and 11 bands met 91 sites and 13 converged saddles, in 6,267 force calls, of which the last 4,125 gained little or nothing.", "barrier_eV": {"r²SCAN": 2.56, "r²SCAN+rVV10": 2.57, "PBEsol": 2.27, "HSE06": 2.44, "DD-PBE0": 2.39}, "r²SCAN": {"lowest_site": {"film's_bonds_changed": "none", "neighbours_Å": "O 2.20, O 2.30, Al 2.49, Al 2.66, Al 2.94", "guest's_Bader_charge_e": -0.13, "cell's_moment_μB": 1.0, "guest's_Hirshfeld_moment_μB": 0.89, "highest_filled_level": {"over_the_film's_valence_edge_eV": 1.75, "share_on_the_guest": 0.76}, "lowest_empty_level": {"over_the_film's_valence_edge_eV": 3.13, "share_on_the_guest": 0.75}, "film's_strain_energy_eV": 0.72}, "highest_top": {"distance_from_the_lowest_site_Å": 3.3, "film's_bonds_changed_since_then": "none", "neighbours_Å": "O 2.05, Al 2.22, O 2.22, Al 2.33, O 2.43, O 2.49, O 2.67", "guest's_Bader_charge_e": -0.24, "cell's_moment_μB": 1.0, "guest's_Hirshfeld_moment_μB": 0.82, "highest_filled_level": {"over_the_film's_valence_edge_eV": 2.17, "share_on_the_guest": 0.71}, "lowest_empty_level": {"over_the_film's_valence_edge_eV": 3.75, "share_on_the_guest": 0.68}, "film's_strain_energy_eV": 2.06}, "hops": [{"top_eV": 2.51, "neighbours_at_the_top_Å": "O 1.96, Al 2.22, O 2.24, O 2.24, Al 2.41, O 2.45, Al 2.61", "next_site_eV": 1.84, "neighbours_there_Å": "O 2.08, Al 2.21, O 2.29, O 2.33, O 2.40, Al 2.45", "guest_moves_Å": 2.8, "film's_largest_move_Å": 0.9}, {"top_eV": 2.56, "neighbours_at_the_top_Å": "O 2.05, Al 2.22, O 2.22, Al 2.33, O 2.43, O 2.49, O 2.67", "next_site_eV": 1.75, "neighbours_there_Å": "O 2.05, O 2.06, O 2.32, Al 2.38, Al 2.46, Al 2.48, O 2.65", "guest_moves_Å": 1.9, "film's_largest_move_Å": 0.9, "lesser_sites_passed": 1}, {"top_eV": 2.38, "neighbours_at_the_top_Å": "O 2.15, O 2.27, O 2.29, Al 2.31, O 2.35, Al 2.48, Al 2.68, Al 2.90", "next_site_eV": 1.65, "neighbours_there_Å": "O 2.19, O 2.20, O 2.20, O 2.40, Al 2.42, Al 2.46, Al 2.52, Al 2.54, O 2.63", "guest_moves_Å": 2.2, "film's_largest_move_Å": 0.7, "lesser_sites_passed": 1}, {"top_eV": 2.35, "neighbours_at_the_top_Å": "O 2.15, O 2.38, Al 2.39, O 2.45, Al 2.45, O 2.47, Al 2.52, O 2.60", "neighbours_there_Å": "O 2.09, O 2.10, Al 2.40, Al 2.52, O 2.52, O 2.66, Al 3.20", "guest_moves_Å": 2.1, "film's_largest_move_Å": 0.4}, {"top_eV": 1.54, "neighbours_at_the_top_Å": "O 2.08, O 2.18, O 2.41, Al 2.43, Al 3.20", "next_site_eV": 0.51, "neighbours_there_Å": "O 2.15, O 2.17, O 2.41, O 2.46, Al 2.65", "guest_moves_Å": 2.6, "film's_largest_move_Å": 0.4, "lesser_sites_passed": 1}], "film's_bonds_changed_at_the_end": {"broken": {"Al–O": 1}}, "lasting_change_in_the_film_eV": 0.0}}, "cell 4": {"search": "5 paths that a learned potential proposed, 210 pulls and 16 bands met 118 sites and 24 converged saddles, in 7,892 force calls, of which the last 4,080 gained little or nothing.", "barrier_eV": {"r²SCAN": 2.34, "r²SCAN+rVV10": 2.37, "PBEsol": 2.11, "HSE06": 2.15, "DD-PBE0": 2.09}, "r²SCAN": {"lowest_site": {"film's_bonds_changed": "none", "neighbours_Å": "O 2.13, O 2.16, Al 2.47", "guest's_Bader_charge_e": -0.15, "cell's_moment_μB": 1.0, "guest's_Hirshfeld_moment_μB": 0.91, "highest_filled_level": {"over_the_film's_valence_edge_eV": 0.95, "share_on_the_guest": 0.79}, "lowest_empty_level": {"over_the_film's_valence_edge_eV": 2.5, "share_on_the_guest": 0.8}, "film's_strain_energy_eV": 1.17}, "highest_top": {"distance_from_the_lowest_site_Å": 4.7, "film's_bonds_changed_since_then": {"broken": {"Al–O": 3}, "made": {"Al–O": 2}}, "guest's_Bader_charge_e": -0.12, "cell's_moment_μB": 1.0, "guest's_Hirshfeld_moment_μB": 0.76, "highest_filled_level": {"over_the_film's_valence_edge_eV": 2.68, "share_on_the_guest": 0.82}, "lowest_empty_level": {"over_the_film's_valence_edge_eV": 4.14, "share_on_the_guest": 0.39}, "film's_strain_energy_eV": 1.8, "atoms_within_3.6_Å_of_the_guest_xyz": "O -0.12 1.97 -0.79; O -0.40 -1.35 1.59; O -1.33 -0.22 -1.81; Al 0.84 -0.09 2.18; O 2.13 -0.21 0.99; Al -2.04 1.34 -1.14; Al 0.11 -0.39 -2.82; Al -1.66 -1.96 -1.36; O 1.48 0.73 -2.58; O -2.23 2.20 0.42; O -0.52 -3.12 -0.48; Al 1.05 2.35 -1.97; Al -0.72 3.19 0.42; Al -1.78 -0.93 2.67; O 0.82 1.54 2.85; O 2.76 -1.51 -1.32; Al -0.82 -3.16 1.38; Al 3.23 -1.40 0.43; Al 3.00 0.17 -1.90; O 0.59 -2.08 -2.86"}, "hops": [{"neighbours_at_the_top_Å": "O 2.09, O 2.41, O 2.44, Al 2.44, Al 2.58, Al 2.67", "guest_moves_Å": 3.0, "film's_largest_move_Å": 0.6, "lesser_sites_passed": 1}, {"neighbours_at_the_top_Å": "O 2.15, O 2.28, O 2.40, O 2.46, Al 2.52, Al 2.54, Al 2.60", "neighbours_there_Å": "O 2.01, O 2.04, Al 2.42, O 2.54, Al 2.55", "guest_moves_Å": 2.3, "film's_largest_move_Å": 1.3, "lesser_sites_passed": 1}, {"neighbours_there_Å": "O 2.05, O 2.12, Al 2.30, Al 2.42, O 2.44, O 2.60", "guest_moves_Å": 2.5, "film's_largest_move_Å": 0.7, "lesser_sites_passed": 1}, {"neighbours_at_the_top_Å": "O 2.07, O 2.20, Al 2.24, Al 2.38, O 2.47, O 2.52, Al 3.07", "neighbours_there_Å": "O 2.07, O 2.16, Al 2.33, Al 2.38, O 2.62", "guest_moves_Å": 2.5, "film's_largest_move_Å": 0.9, "lesser_sites_passed": 2}, {"neighbours_at_the_top_Å": "O 2.12, O 2.21, O 2.23, O 2.36, Al 2.44, Al 2.48", "neighbours_there_Å": "O 2.12, O 2.19, O 2.20, O 2.40, Al 2.42, Al 2.45", "guest_moves_Å": 1.5, "film's_largest_move_Å": 2.1, "lesser_sites_passed": 1}, {"neighbours_at_the_top_Å": "O 2.02, O 2.17, O 2.27, Al 2.38, Al 2.54", "neighbours_there_Å": "O 2.16, O 2.17, O 2.25, Al 2.33, O 2.52, Al 2.58", "guest_moves_Å": 4.6, "film's_largest_move_Å": 0.7, "lesser_sites_passed": 4}], "film's_bonds_changed_at_the_end": {"broken": {"Al–O": 4}, "made": {"Al–O": 5}}, "lasting_change_in_the_film_eV": -0.08}}}, "doubts": ["Some of these results are doubtful; see the notes after them."], "notes_on_the_results": {"doubts": ["In the single step over the highest top in cell 2, one of the film's atoms moves 0.9 Å, and the guest only 0.0 Å. That may be what frees the guest, or a lower chain may avoid it."]}, "run_times": ["further relaxations at one charge, in r²SCAN at the searches' cutoff, in our DFT code, 4 runs (111 atoms): 83 to 110 s each on one H200.", "a stretch of the search for hops, in r²SCAN at the searches' cutoff, in our DFT code, 6 runs (111 atoms): 604 to 1,295 s each on one H200.", "bands that could complete a lower chain, in r²SCAN at the searches' cutoff, in our DFT code, 5 runs (111 atoms): 62 to 123 s each on one H100.", "single points in r²SCAN, with the search for lower states, in our DFT code, 16 runs (110 to 111 atoms): 34 to 746 s each on 8 vCPUs (AMD EPYC, AMD EPYC 9755, Intel Xeon).", "single points in r²SCAN, then r²SCAN+rVV10, then PBEsol, with the search for lower states, in our DFT code, 11 runs (111 atoms): 131 to 340 s each on 8 vCPUs (AMD EPYC, AMD EPYC 9755, Intel Xeon).", "single points in HSE06, then DD-PBE0, with the search for lower states, in our DFT code, 9 runs (111 atoms): 24 to 35 s each on one H200.", "relaxations of the film with the guest taken out, in r²SCAN at the searches' cutoff, in our DFT code, 4 runs (110 atoms): 166 to 210 s each on 4 vCPUs (AMD EPYC, AMD EPYC 9755).", "searches for saddles and their ends with a learned potential, and not DFT, 4 runs (111 atoms): 374 to 635 s each on one shared H100.", "saddles from proposed paths, in r²SCAN at the searches' cutoff, in our DFT code, 2 runs (111 atoms): 121 to 124 s each on one H200.", "a stretch of the search for hops, in r²SCAN at the searches' cutoff, in our DFT code (111 atoms): 1,011 s on one H100.", "single points in HSE06, then DD-PBE0, with the search for lower states, in our DFT code, 2 runs (111 atoms): 25 to 30 s each on one H100."]}